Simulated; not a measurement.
{"formula": "FeCo3Al4", "space_group": "P4/mmm", "property": "vacancy", "of": {"defect": "Co vacancy", "site": ["Co", "1b", 0, 0, 0.5], "charge": 0}, "method": {"name": "r²SCAN supercell, relaxed in a fixed cell", "program": "dft", "known_error": "In 25 pure metals the vacancy's energy was 0.3 eV from the measured one on average and up to 1.1 eV off; no alloy or metallic compound was checked, and of magnetic compounds only two oxides, whose O vacancies were 0.3 and 0.9 eV too high."}, "notes": ["It is in an antiferromagnetic supercell of 80 atoms that repeats every 8.8 Å.", "In the compound the chemical potential of Co is at most its element's, and wherever it is lower, the vacancy costs less by as much.", "An element's sites are numbered in the order in which the structure lists them.", "The remaining notes are on the crystal's structure and ground state.", "r²SCAN puts the magnetic metals Cr, Fe and Co too low in energy beside many of their compounds, so one that has been made can seem unstable, most of all where that element is among its competing phases.", "r²SCAN can give a metal moments that are too large, or that the real one lacks, and can choose the wrong order."], "structure": {"cell": {"a": 2.796, "c": 11.934}, "sites": [["Fe", "1a", 0, 0, 0], ["Co", "1b", 0, 0, 0.5], ["Co", "2g", 0, 0, 0.2575], ["Al", "2h", 0.5, 0.5, 0.1355], ["Al", "2h", 0.5, 0.5, 0.3783]], "relaxed_in": "r²SCAN", "starting_structure": "a calculated one from the Alexandria database"}, "values": {"formation_energy_with_its_atom_put_in_its_element_eV": 1.41, "the_same_with_no_atom_moved_eV": 1.59, "element_as": "ferromagnetic fcc Co (space group Fm-3m, lower in r²SCAN than its usual form)", "change_of_net_moment_muB": 1.4}, "ground_state": {"method": "r²SCAN", "program": "dft", "energy_above_hull_meV_per_atom": 9, "magnetic_order": "antiferromagnetic"}, "notes_on_the_results": {"notes": ["Of the sites that DFT relaxed, the cheapest is Co1.", "Relaxing moves the nearest atoms: 8 Al by 0.06 Å inwards; 6 Co by 0.04 Å outwards.", "A learned potential (PET-OMat) gave DFT its first guesses, and found no other low minimum by pushing the atoms around this vacancy. Also relaxed: Co2, 0.02 eV higher (its largest move is Al's 0.06 Å)."]}, "run_times": {"this_property": ["The learned potential PET-OMat, relaxations of a supercell with a vacancy (79 atoms, 2 defect positions): 85 s on 16 vCPUs (AMD EPYC).", "r²SCAN relaxation in a fixed cell, 3 runs (3×3×3 k-mesh, spin-polarised, 4 steps): from 59 s (80 atoms) to 1.7 min (79 atoms) on 16 vCPUs (Intel Xeon), summing to 4.0 min.", "r²SCAN single point, 5 runs (spin-polarised): from 22 s (16 atoms, 750 k-points) to 8.5 min (79 atoms, 150 k-points) on 16 vCPUs (Intel Xeon), summing to 15 min.", "r²SCAN single point (16 atoms, 135 k-points, spin-polarised): 19 s on 4 vCPUs (Intel Xeon).", "Together these used 5.4 vCPU-hours.", "Its runs, timed or not, include those on the perfect crystal, but not any shared ones behind its element's energy."]}}